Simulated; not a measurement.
{"formula": "Cs2HgGaI3", "space_group": "Immm", "property": "Bader charges", "method": {"name": "r²SCAN+rVV10, with Bader's analysis of the density", "program": "our DFT code", "known_error": "In our tests on over 100 crystals, our DFT code's and VASP's mean charges of an element differed by 0.01 e in the median, and by about 0.3 e at most, in perchlorates, where our DFT code's match a calculation with all the electrons."}, "notes": ["Sites are numbered by element in the order of the structure's list, and are given only where an element's atoms differ by 0.05 e or more.", "A Bader charge is not an oxidation state: in a salt it's usually smaller, and in an alloy it also counts how the atoms share the space.", "Our own script averages the atoms' charges, and gives any maximum of the density on a bond between two like atoms of a non-metal or metalloid to those atoms.", "Electrons between the atoms, as in an electride, count as an atom's unless the density has a maximum there.", "The values leave out spin–orbit coupling."], "caution": "The crystal's structure or ground state is in some doubt; see the notes after the results.", "values": {"mean_charges_e": {"Cs": 0.82, "Hg": -0.11, "Ga": 0.59, "I": -0.71}, "charges_of_unlike_sites_e": {"I1": -0.65, "I2": -0.74}, "mean_basin_volumes_Å3": {"Cs": 41.1, "Hg": 35.4, "Ga": 17.8, "I": 54.9}}, "structure": {"cell": {"a": 5.099, "b": 6.079, "c": 19.787}, "sites": [["Cs", "4i", 0, 0, 0.3522], ["Hg", "2b", 0, 0.5, 0.5], ["Ga", "2a", 0, 0, 0], ["I", "2d", 0.5, 0, 0.5], ["I", "4i", 0, 0, 0.1606]], "relaxed_in": "r²SCAN+rVV10", "starting_structure": "a calculated one from the Alexandria database"}, "ground_state": {"method": "r²SCAN+rVV10", "program": "our DFT code", "energy_above_hull_meV_per_atom": 73, "magnetic_order": "none"}, "notes_on_the_results": {"notes": ["The basins leave out 2% of the cell, where the density is under 0.001 electrons per bohr³.", "The remaining notes are on the crystal's structure and ground state.", "The ground state's bands, in r²SCAN+rVV10, touch or overlap only slightly, and that functional can close a real gap."]}, "run_times": {"this_property": ["Our DFT code, r²SCAN+rVV10 single point with Bader charges (7 atoms, 336 k-points): 19 s on 16 vCPUs (Intel Xeon)."]}}